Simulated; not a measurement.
{"material": "NbO on c-BN(001)", "family": "contacts to nitride semiconductors", "design": {"semiconductor": "c-BN", "face": "(001)", "contact": "NbO"}, "name": "NbO on c-BN(001)", "semiconductor": "c-BN", "semiconductor_face": "(001)", "contact": "NbO", "contact_structure": "relaxed from COD 1010410", "contact_space_group": "Pm-3m", "spin": "none, so any magnetic order is left out", "terminating_element": null, "segregated_element": null, "method": "Periodic cells of alternating semiconductor and contact, each with two interfaces and its own orientation of the contact, which takes the strain. The learned potential PET-MAD chose each cell's endings and arrangement. Our DFT code then relaxed all but the semiconductor's middle in r²SCAN (PAW, 480 eV). A barrier joins r²SCAN's Fermi level to the bulk's HSE06 band edges through the electrostatic potential in that middle, with spin–orbit coupling in the valence edge. It and the interface energy are means of the cell's two interfaces. The interface energy is against the bulk semiconductor and the strained contact, whose strain energy is the learned potential's, at the chemical potentials given, which are in the middle of any range that is left free, and against the pure element for any added atoms. That with no reservoir has each cell at the potentials that favour it least, of those that the two crystals allow. A relaxation has settled once its forces are under 0.12 eV/Å and the next step promises under 0.03 eV, or once they are under 0.35 eV/Å and two steps have gained under 0.03 eV.", "check_against_measurements": {"summary": "This method failed its comparison with measurements on such contacts. Against published electron barriers of 13 contacts on GaN and AlN, it was 1.16 eV off (root mean square), though studies of n-type and p-type layers differ by more than that among themselves. Within one study, the difference between two contacts was 1.00 eV off, which is worse than the 0.42 eV of predicting none. AlGaN₂, BN, most compounds and interface energies are unchecked. That comparison came before the search was made to favour stoichiometric faces, and a rerun of most of its cases was still worse than predicting none. The calculated gaps of GaN and AlN are 3.15 and 5.61 eV, against a measured 3.43 (Liu et al., MRS Proceedings) and 6.02 (Physical Review B 82, 075208, 2010). So these values are this method's, and aren't known to be a real contact's.", "properties": {}}, "notes": ["with one cell, the barrier is that of the arrangement found, and another search could give a different one", "every interface is clean and at 0 K; the search lets the outer 3 to 4 Å of each crystal mix, which for a reactive metal can take up most or all of the contact, as that may be only 11 Å thick", "the search is short and can miss the lowest arrangement, and the barriers have no image lowering or band bending", "the k-mesh is shifted to leave out the zone's centre, so states at a band's very edge aren't sampled; a negative barrier means that the Fermi level lies in the band, and its size is rough", "VASP supplied the band edges' small steps from the k-mesh to the true extrema, and the spin–orbit shift", "in choosing the cells, any more or less N than a stoichiometric face has was priced at whichever end of the semiconductor's range of chemical potentials favours it least"], "electron_barrier_eV": 4.42, "hole_barrier_eV": 1.36, "hse06_band_gap_eV": 5.78, "interface_energy_J_per_m2": 0.4, "interface_energy_with_no_reservoir_J_per_m2": 3.99, "values_are": "means over the cells", "cells_without_a_result": 0, "barrier_standard_error_eV": 0.27, "barrier_standard_error_is": "from the 0.27 eV by which such a contact's cells usually scatter", "chemical_potentials_against_the_elements_eV": {"B": -1.32, "N": -1.32, "Nb": -2.22, "O": -2.22}, "cells": [{"contact_face": "(100)", "contact_strains_percent": [-4.2, -4.2], "area_angstrom2": 32.6, "formula": "B45N46Nb20O26", "electron_barrier_eV": 4.42, "hole_barrier_eV": 1.36, "interface_energy_J_per_m2": 0.4, "rough_electron_barriers_at_the_semiconductors_upper_and_lower_faces_from_the_field_in_its_middle_eV": [4.63, 4.21], "k_mesh": [6, 6, 1], "largest_force_eV_per_angstrom": 0.232, "relaxation_settled": true, "thickest_mixed_layer_angstrom": 0.1, "contact_atoms": 46, "contact_atoms_over_3.6_angstrom_from_the_semiconductors": 30, "structure_from_the_learned_potential": {"lattice_angstrom": [[2.555, 5.11, 0.0], [-5.11, 2.555, 0.0], [-0.059, 2.544, 33.514]], "species": ["O", "O", "Nb", "Nb", "Nb", "Nb", "O", "O", "O", "O", "Nb", "Nb", "N", "N", "N", "O", "O", "B", "B", "B", "B", "B", "N", "N", "N", "N", "N", "B", "B", "B", "B", "B", "N", "N", "N", "N", "N", "B", "B", "B", "B", "B", "N", "N", "N", "N", "N", "B", "B", "B", "B", "B", "N", "N", "N", "N", "N", "B", "B", "B", "B", "B", "N", "N", "N", "N", "N", "B", "B", "B", "B", "B", "N", "N", "N", "N", "N", "B", "B", "B", "B", "B", "N", "N", "N", "N", "N", "B", "B", "B", "B", "B", "N", "N", "N", "N", "N", "B", "B", "B", "B", "B", "O", "O", "N", "N", "N", "Nb", "Nb", "O", "O", "O", "O", "O", "O", "Nb", "Nb", "Nb", "Nb", "O", "O", "O", "O", "Nb", "Nb", "Nb", "Nb", "Nb", "Nb", "O", "O", "O", "O", "O", "O", "Nb", "Nb"], "cartesian_positions_angstrom": [[1.246, 2.543, -12.5], [-0.031, 6.374, -12.437], [-2.003, 5.895, -12.406], [-3.154, 3.207, -12.42], [-0.615, 1.748, -12.394], [0.499, 4.421, -12.379], [-0.519, 1.73, -10.473], [-2.068, 5.917, -10.457], [0.409, 4.368, -10.434], [-3.063, 3.246, -10.422], [-4.96, 2.576, -9.659], [-1.289, 3.825, -9.544], [-1.247, 2.566, -8.088], [-1.261, 5.094, -8.089], [-3.901, 2.549, -8.077], [1.335, 5.114, -8.013], [1.294, 2.561, -7.993], [-2.542, 2.549, -7.273], [-2.582, 5.118, -7.249], [0.004, 5.113, -7.249], [0.058, 2.55, -7.248], [2.55, 5.102, -7.146], [-2.546, 1.277, -6.329], [0.012, 3.836, -6.31], [-2.552, 3.827, -6.318], [0.006, 1.281, -6.287], [-2.553, 6.377, -6.276], [-1.273, 3.832, -5.434], [-1.265, 6.386, -5.415], [-3.817, 3.829, -5.416], [-1.271, 1.282, -5.415], [1.276, 3.827, -5.404], [-1.267, 5.107, -4.513], [-1.277, 2.558, -4.514], [1.28, 2.549, -4.501], [-3.822, 2.553, -4.509], [1.273, 5.11, -4.506], [0.007, 5.107, -3.611], [-2.551, 2.559, -3.614], [-2.548, 5.109, -3.615], [0.005, 0.002, -3.62], [0.003, 2.554, -3.614], [0.0, 6.387, -2.71], [-2.555, 3.832, -2.71], [-2.555, 6.387, -2.71], [0.0, 1.278, -2.71], [0.0, 3.832, -2.71], [1.278, 3.832, -1.807], [-1.278, 1.278, -1.807], [-1.278, 3.832, -1.807], [-1.278, 6.387, -1.807], [-3.832, 3.832, -1.807], [1.278, 5.11, -0.903], [-1.278, 2.555, -0.903], [-1.278, 5.11, -0.903], [-3.832, 2.555, -0.903], [-3.832, 5.11, -0.903], [-2.555, 5.11, 0.0], [0.0, 0.0, 0.0], [0.0, 2.555, 0.0], [0.0, 5.11, 0.0], [-2.555, 2.555, 0.0], [-2.555, 6.387, 0.903], [0.0, 1.278, 0.903], [0.0, 3.832, 0.903], [0.0, 6.387, 0.903], [-2.555, 3.832, 0.903], [-1.278, 3.832, 1.807], [-1.278, 6.387, 1.807], [-3.832, 3.832, 1.807], [1.278, 3.832, 1.807], [-1.278, 1.278, 1.807], [-1.278, 5.11, 2.71], [-3.832, 2.555, 2.71], [-3.832, 5.11, 2.71], [1.278, 5.11, 2.71], [-1.278, 2.555, 2.71], [0.0, 2.56, 3.611], [-0.003, 5.108, 3.62], [-2.552, 2.551, 3.612], [-2.554, 5.107, 3.607], [0.004, -0.004, 3.617], [0.005, 3.831, 4.513], [-2.553, 3.832, 4.502], [-2.554, 6.38, 4.507], [-0.004, 6.386, 4.518], [-0.0, 1.278, 4.508], [-1.272, 3.829, 5.408], [-3.83, 3.832, 5.41], [-1.278, 1.274, 5.418], [-1.287, 6.383, 5.426], [1.289, 3.829, 5.417], [-1.28, 2.55, 6.287], [-3.819, 5.107, 6.295], [-3.84, 2.558, 6.306], [-1.276, 5.097, 6.31], [1.285, 5.11, 6.33], [0.011, 2.561, 7.18], [-2.556, 2.595, 7.202], [0.004, 5.111, 7.248], [-2.554, 5.032, 7.249], [2.554, 5.128, 7.282], [-2.557, 3.782, 7.985], [-2.584, 1.297, 8.025], [0.011, 3.82, 8.083], [-0.006, 1.335, 8.11], [-2.504, 6.355, 8.091], [-0.09, 2.588, 9.54], [-1.432, 6.39, 9.642], [-1.888, 2.023, 10.41], [-0.828, 4.677, 10.45], [-4.521, 2.944, 10.483], [1.706, 3.064, 10.445], [1.175, 5.095, 12.455], [-2.654, 3.813, 12.511], [-1.862, 1.955, 12.342], [1.68, 3.128, 12.392], [-4.539, 3.082, 12.442], [-0.769, 4.543, 12.402], [-4.581, 3.178, 14.635], [-0.735, 4.448, 14.619], [-2.015, 1.897, 14.608], [-3.304, 5.736, 14.622], [-0.107, 2.537, 14.438], [-1.375, 6.367, 14.66], [-2.082, 1.873, 16.75], [-3.224, 5.75, 16.752], [-4.546, 3.101, 16.763], [-0.759, 4.515, 16.758], [1.177, 5.089, 16.764], [-2.654, 3.811, 16.762], [-4.568, 3.176, 18.895], [-0.74, 4.442, 18.887], [-2.011, 1.906, 18.895], [-3.294, 5.723, 18.892], [-0.1, 2.532, 19.072], [-1.369, 6.365, 18.844]]}, "structure_relaxed_in_r2scan": {"lattice_angstrom": [[2.555, 5.11, 0.0], [-5.11, 2.555, 0.0], [-0.129, 2.579, 33.51]], "species": ["O", "O", "Nb", "Nb", "Nb", "Nb", "O", "O", "O", "O", "Nb", "Nb", "N", "N", "N", "O", "O", "B", "B", "B", "B", "B", "N", "N", "N", "N", "N", "B", "B", "B", "B", "B", "N", "N", "N", "N", "N", "B", "B", "B", "B", "B", "N", "N", "N", "N", "N", "B", "B", "B", "B", "B", "N", "N", "N", "N", "N", "B", "B", "B", "B", "B", "N", "N", "N", "N", "N", "B", "B", "B", "B", "B", "N", "N", "N", "N", "N", "B", "B", "B", "B", "B", "N", "N", "N", "N", "N", "B", "B", "B", "B", "B", "N", "N", "N", "N", "N", "B", "B", "B", "B", "B", "O", "O", "N", "N", "N", "Nb", "Nb", "O", "O", "O", "O", "O", "O", "Nb", "Nb", "Nb", "Nb", "O", "O", "O", "O", "Nb", "Nb", "Nb", "Nb", "Nb", "Nb", "O", "O", "O", "O", "O", "O", "Nb", "Nb"], "cartesian_positions_angstrom": [[1.279, 2.518, -12.488], [0.001, 6.349, -12.43], [-1.943, 5.785, -12.386], [-3.133, 3.176, -12.38], [-0.61, 1.807, -12.363], [0.562, 4.407, -12.368], [-0.52, 1.798, -10.424], [-2.011, 5.777, -10.425], [0.526, 4.379, -10.408], [-3.074, 3.21, -10.408], [-5.023, 2.508, -9.699], [-1.266, 3.816, -9.688], [-1.277, 2.659, -8.091], [-1.26, 5.048, -8.081], [-3.925, 2.485, -8.11], [1.336, 5.144, -8.05], [1.286, 2.556, -8.016], [-2.582, 2.555, -7.283], [-2.605, 5.108, -7.237], [0.011, 5.114, -7.242], [0.056, 2.558, -7.248], [2.545, 5.103, -7.161], [-2.553, 1.28, -6.347], [0.018, 3.839, -6.316], [-2.576, 3.823, -6.32], [0.001, 1.282, -6.301], [-2.563, 6.384, -6.288], [-1.282, 3.832, -5.433], [-1.277, 6.378, -5.42], [-3.834, 3.834, -5.405], [-1.279, 1.289, -5.421], [1.274, 3.831, -5.398], [-1.276, 5.105, -4.517], [-1.282, 2.561, -4.518], [1.274, 2.554, -4.5], [-3.832, 2.547, -4.516], [1.277, 5.118, -4.512], [0.001, 5.11, -3.612], [-2.558, 2.555, -3.612], [-2.554, 5.11, -3.61], [-0.0, 0.001, -3.611], [-0.005, 2.555, -3.609], [0.0, 6.387, -2.71], [-2.555, 3.832, -2.71], [-2.555, 6.387, -2.71], [0.0, 1.278, -2.71], [0.0, 3.832, -2.71], [1.278, 3.832, -1.807], [-1.278, 1.278, -1.807], [-1.278, 3.832, -1.807], [-1.278, 6.387, -1.807], [-3.832, 3.832, -1.807], [1.278, 5.11, -0.903], [-1.278, 2.555, -0.903], [-1.278, 5.11, -0.903], [-3.832, 2.555, -0.903], [-3.832, 5.11, -0.903], [-2.555, 5.11, 0.0], [0.0, 0.0, 0.0], [0.0, 2.555, 0.0], [0.0, 5.11, 0.0], [-2.555, 2.555, 0.0], [-2.555, 6.387, 0.903], [0.0, 1.278, 0.903], [0.0, 3.832, 0.903], [0.0, 6.387, 0.903], [-2.555, 3.832, 0.903], [-1.278, 3.832, 1.807], [-1.278, 6.387, 1.807], [-3.832, 3.832, 1.807], [1.278, 3.832, 1.807], [-1.278, 1.278, 1.807], [-1.278, 5.11, 2.71], [-3.832, 2.555, 2.71], [-3.832, 5.11, 2.71], [1.278, 5.11, 2.71], [-1.278, 2.555, 2.71], [0.001, 2.558, 3.614], [-0.0, 5.112, 3.613], [-2.555, 2.553, 3.613], [-2.556, 5.111, 3.614], [0.0, 0.003, 3.612], [0.003, 3.839, 4.515], [-2.554, 3.832, 4.508], [-2.551, 6.392, 4.515], [-0.004, 6.385, 4.518], [-0.002, 1.277, 4.51], [-1.277, 3.833, 5.412], [-3.835, 3.832, 5.409], [-1.28, 1.281, 5.417], [-1.282, 6.386, 5.43], [1.288, 3.837, 5.421], [-1.283, 2.553, 6.296], [-3.82, 5.109, 6.294], [-3.842, 2.561, 6.322], [-1.273, 5.102, 6.327], [1.276, 5.122, 6.342], [0.015, 2.571, 7.176], [-2.559, 2.597, 7.209], [0.002, 5.111, 7.256], [-2.56, 5.042, 7.239], [2.546, 5.138, 7.271], [-2.549, 3.793, 8.007], [-2.584, 1.291, 8.061], [0.038, 3.819, 8.099], [-0.01, 1.344, 8.114], [-2.531, 6.373, 8.108], [-0.144, 2.575, 9.537], [-1.454, 6.391, 9.65], [-1.986, 2.01, 10.457], [-0.867, 4.659, 10.45], [-4.54, 2.985, 10.482], [1.708, 3.071, 10.448], [1.142, 5.097, 12.482], [-2.689, 3.821, 12.548], [-1.954, 1.941, 12.349], [1.691, 3.147, 12.354], [-4.58, 3.111, 12.419], [-0.798, 4.528, 12.391], [-4.609, 3.185, 14.64], [-0.767, 4.459, 14.629], [-2.045, 1.906, 14.626], [-3.328, 5.736, 14.629], [-0.133, 2.546, 14.515], [-1.408, 6.376, 14.522], [-2.048, 1.905, 16.754], [-3.326, 5.737, 16.75], [-4.602, 3.18, 16.764], [-0.77, 4.459, 16.764], [1.146, 5.098, 16.764], [-2.687, 3.821, 16.763], [-4.606, 3.18, 18.898], [-0.77, 4.459, 18.898], [-2.048, 1.909, 18.906], [-3.319, 5.732, 18.904], [-0.128, 2.545, 18.991], [-1.405, 6.374, 19.01]]}}], "notes_on_the_results": {"notes": ["in cell 1 one or more of the contact's atoms have at least four N neighbours, as in their nitride, which the mixed layer's thickness can miss; the barrier is that of this reacted interface", "the search could add or remove atoms at the chemical potentials given, as if from a reservoir, and the interface energy includes what that gained; had the two crystals been their only source, with pure elements left over, the same cells would give 3.99 J/m², or less if those elements reacted in turn"]}, "run_times": ["structure search with the learned potential PET-MAD (137 atoms): 949 s on 16 vCPUs (AMD EPYC).", "r²SCAN relaxation in our DFT code (137 atoms): 374 s on 16 vCPUs (Intel Xeon).", "r²SCAN single point in our DFT code (137 atoms): 339 s on 16 vCPUs (AMD EPYC)."]}